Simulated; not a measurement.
{"series": "On amorphous ZrF₄, one Zr atom takes 3 of an anionic ligand in exchange for the surface's halide", "what_changes": "the ligand", "about": "These values are gathered from the members' own records, and the series may have further members that aren't given here. A pair of members is compared in the methods that have both. The methods disagree on it if two put it in opposite orders, each by more than any stated margin, and it's otherwise too close to tell if one is within that margin. Signs are counted likewise. A percentage is null where the mean size is within the margin. Agreement between methods doesn't show that they're right.", "quantities": [{"quantity": "the energy to take up the last ligand from its acid, in eV", "methods_and_checks": ["A model of a step in thermal atomic layer etching. Materials and reagents are varied systematically, so this pair needn't be a known or workable etch. Each value is the energy of its equation's right side less the left, so a large positive one is a very unfavourable step. What isn't in square brackets is a gas. Each gas is the one written molecule, though some would condense or form dimers, as those of Al and Ga do strongly. Plane-wave PAW DFT, with no zero-point terms. Learned potentials proposed the structures, r²SCAN+rVV10 converged them, and any other method is a single point on those. RPBE has no dispersion term, so can put a state that dispersion binds, as it does a large adsorbed molecule, far too high. This sort missed our check against the temperatures at which chlorosilanes and TiCl₄ begin to etch fluoride powders, which tests only an order. Over 17 cases, the energy of an atom's whole removal from one flat face in r²SCAN+rVV10 put 28 of 38 like pairs (74%) in the measured order, where the mark was 75% and chance gives 50%. Those cases rest on seven slabs, and no other ligand or sort of surface was tested. With two or more ligands on the atom, one search alone can miss a far lower form. "], "members": [{"member": "Br", "note": "[Zr with 2 Br] + HBr → [Zr with 3 Br] + HF. With 3 Br, the Zr atom has moved 2.6 Å from its site. By a learned potential, the surface with 3 Br on its Zr atom and 3 F fewer is metastable by about 0.3 eV. Its own record lists a doubt.", "r²SCAN+rVV10": 0.59, "HSE06-D3(BJ)": 0.42, "rev-vdW-DF2": 0.53, "RPBE": 0.47, "ωB97M-V": 0.66}, {"member": "CH₃", "note": "[Zr with 2 CH₃] + CH₄ → [Zr with 3 CH₃] + HF. With 2 CH₃, a form with a ligand on a neighbouring atom may lie lower. With 3 CH₃, a form with a ligand on a neighbouring atom may lie lower. Its own record lists a doubt.", "r²SCAN+rVV10": 2.98, "HSE06-D3(BJ)": 2.82, "rev-vdW-DF2": 2.92, "RPBE": 3.18, "ωB97M-V": 2.98}, {"member": "Cl", "note": "[Zr with 2 Cl] + HCl → [Zr with 3 Cl] + HF. By a learned potential, the surface with 3 Cl on its Zr atom and 3 F fewer is metastable by about 0.3 eV. Its own record lists a doubt.", "HSE06-D3(BJ)": 0.65, "rev-vdW-DF2": 0.78}, {"member": "C₂H₅", "note": "[Zr with 2 C₂H₅] + C₂H₆ → [Zr with 3 C₂H₅] + HF. With 2 C₂H₅, a form with a ligand on a neighbouring atom may lie lower. With 3 C₂H₅, a form with a ligand on a neighbouring atom may lie lower. Its own record lists a doubt.", "r²SCAN+rVV10": 2.84, "HSE06-D3(BJ)": 2.73, "rev-vdW-DF2": 2.79, "RPBE": 3.44, "ωB97M-V": 2.85}, {"member": "H", "note": "[Zr with 2 H] + H₂ → [Zr with 3 H] + HF. With 2 H, a form with a ligand on a neighbouring atom may lie lower. With 2 H, 2 H lie under the surface, and no way there was calculated. So that state's energy isn't that of binding on top. With 3 H, a form with a ligand on a neighbouring atom may lie lower. With 3 H, 1 H lies under the surface, and no way there was calculated. So that state's energy isn't that of binding on top. Its own record lists a doubt.", "HSE06-D3(BJ)": 1.76, "rev-vdW-DF2": 1.91, "RPBE": 1.63, "ωB97M-V": 1.99}, {"member": "I", "note": "[Zr with 2 I] + HI → [Zr with 3 I] + HF. With 2 I, a form with a ligand on a neighbouring atom may lie lower. With 3 I, a form with a ligand on a neighbouring atom may lie lower. With 3 I, the Zr atom has moved 2.6 Å from its site. Its own record lists a doubt.", "r²SCAN+rVV10": 0.72, "HSE06-D3(BJ)": 0.51, "rev-vdW-DF2": 0.58, "RPBE": 0.38, "ωB97M-V": 0.82}, {"member": "NMe₂", "note": "[Zr with 2 NMe₂] + HNMe₂ → [Zr with 3 NMe₂] + HF. With 3 NMe₂, the Zr atom has moved 2.7 Å from its site. NMe₂ is dimethylamide. By a learned potential, the surface with 3 NMe₂ on its Zr atom and 3 F fewer is metastable by about 0.8 eV. Its own record lists a doubt.", "r²SCAN+rVV10": 1.31, "HSE06-D3(BJ)": 1.16, "rev-vdW-DF2": 1.14, "RPBE": 1.33, "ωB97M-V": 1.3}, {"member": "OCH₃", "note": "[Zr with 2 OCH₃] + CH₃OH → [Zr with 3 OCH₃] + HF. By a learned potential, the surface with 3 OCH₃ on its Zr atom and 3 F fewer is metastable by about 0.3 eV. Its own record lists a doubt.", "HSE06-D3(BJ)": 0.3, "rev-vdW-DF2": 0.27, "RPBE": 0.73}, {"member": "acac", "note": "[Zr with 2 acac] + Hacac → [Zr with 3 acac] + HF. With 3 acac, the Zr atom has moved 2.7 Å from its site. With 3 acac, a ligand is mainly bonded to a neighbouring Zr atom. acac is acetylacetonate. Its own record lists a doubt.", "r²SCAN+rVV10": 0.41, "HSE06-D3(BJ)": 0.26, "rev-vdW-DF2": 0.31, "RPBE": 0.75, "ωB97M-V": 0.27}, {"member": "hfac", "note": "[Zr with 2 hfac] + Hhfac → [Zr with 3 hfac] + HF. hfac is hexafluoroacetylacetonate. By a learned potential, the surface with 3 hfac on its Zr atom and 3 F fewer is metastable by about 0.6 eV. Its own record lists a doubt.", "HSE06-D3(BJ)": 1.01, "rev-vdW-DF2": 0.9, "RPBE": 2.95, "ωB97M-V": 0.45}]}, {"quantity": "the energy for the atom to leave with its ligands, in eV", "methods_and_checks": ["A model of a step in thermal atomic layer etching. Materials and reagents are varied systematically, so this pair needn't be a known or workable etch. Each value is the energy of its equation's right side less the left, so a large positive one is a very unfavourable step. What isn't in square brackets is a gas. Each gas is the one written molecule, though some would condense or form dimers, as those of Al and Ga do strongly. Plane-wave PAW DFT, with no zero-point terms. Learned potentials proposed the structures, r²SCAN+rVV10 converged them, and any other method is a single point on those. RPBE has no dispersion term, so can put a state that dispersion binds, as it does a large adsorbed molecule, far too high. This sort missed our check against the temperatures at which chlorosilanes and TiCl₄ begin to etch fluoride powders, which tests only an order. Over 17 cases, the energy of an atom's whole removal from one flat face in r²SCAN+rVV10 put 28 of 38 like pairs (74%) in the measured order, where the mark was 75% and chance gives 50%. Those cases rest on seven slabs, and no other ligand or sort of surface was tested. With two or more ligands on the atom, one search alone can miss a far lower form. "], "members": [{"member": "Br", "note": "[Zr with 3 Br] → [vacancy] + ZrFBr₃. With 3 Br, the Zr atom has moved 2.6 Å from its site. By a learned potential, the surface with 3 Br on its Zr atom and 3 F fewer is metastable by about 0.3 eV. Its own record lists a doubt.", "r²SCAN+rVV10": 2.0, "rev-vdW-DF2": 1.62, "ωB97M-V": 1.99}, {"member": "CH₃", "note": "[Zr with 3 CH₃] → [vacancy] + ZrF(CH₃)₃. With 3 CH₃, a form with a ligand on a neighbouring atom may lie lower. Its own record lists a doubt.", "r²SCAN+rVV10": 2.43, "HSE06-D3(BJ)": 2.38, "rev-vdW-DF2": 1.95, "ωB97M-V": 2.38}, {"member": "Cl", "note": "[Zr with 3 Cl] → [vacancy] + ZrFCl₃. By a learned potential, the surface with 3 Cl on its Zr atom and 3 F fewer is metastable by about 0.3 eV. Its own record lists a doubt.", "r²SCAN+rVV10": 2.15, "HSE06-D3(BJ)": 1.89, "RPBE": -0.6, "ωB97M-V": 2.19}, {"member": "C₂H₅", "note": "[Zr with 3 C₂H₅] → [vacancy] + ZrF(C₂H₅)₃. With 3 C₂H₅, a form with a ligand on a neighbouring atom may lie lower. Its own record lists a doubt.", "r²SCAN+rVV10": 2.78, "HSE06-D3(BJ)": 2.72, "rev-vdW-DF2": 2.28, "ωB97M-V": 2.75}, {"member": "H", "note": "[Zr with 3 H] → [vacancy] + ZrH₃F. With 3 H, a form with a ligand on a neighbouring atom may lie lower. With 3 H, 1 H lies under the surface, and no way there was calculated. So that state's energy isn't that of binding on top. Its own record lists a doubt.", "r²SCAN+rVV10": 3.93, "HSE06-D3(BJ)": 3.93, "rev-vdW-DF2": 3.54, "ωB97M-V": 3.73}, {"member": "I", "note": "[Zr with 3 I] → [vacancy] + ZrFI₃. With 3 I, a form with a ligand on a neighbouring atom may lie lower. With 3 I, the Zr atom has moved 2.6 Å from its site. Its own record lists a doubt.", "r²SCAN+rVV10": 2.02, "HSE06-D3(BJ)": 2.19, "rev-vdW-DF2": 1.65, "ωB97M-V": 2.03}, {"member": "NMe₂", "note": "[Zr with 3 NMe₂] → [vacancy] + ZrF(NMe₂)₃. With 3 NMe₂, the Zr atom has moved 2.7 Å from its site. By a learned potential, the surface with 3 NMe₂ on its Zr atom and 3 F fewer is metastable by about 0.8 eV. Its own record lists a doubt.", "r²SCAN+rVV10": 3.32, "HSE06-D3(BJ)": 3.22, "rev-vdW-DF2": 2.79, "RPBE": 0.9, "ωB97M-V": 3.35}, {"member": "OCH₃", "note": "[Zr with 3 OCH₃] → [vacancy] + ZrF(OCH₃)₃. By a learned potential, the surface with 3 OCH₃ on its Zr atom and 3 F fewer is metastable by about 0.3 eV. Its own record lists a doubt.", "r²SCAN+rVV10": 3.79, "HSE06-D3(BJ)": 3.54, "rev-vdW-DF2": 3.2, "ωB97M-V": 3.73}, {"member": "acac", "note": "[Zr with 3 acac] → [vacancy] + ZrF(acac)₃. With 3 acac, the Zr atom has moved 2.7 Å from its site. With 3 acac, a ligand is mainly bonded to a neighbouring Zr atom. Its own record lists a doubt.", "r²SCAN+rVV10": 3.62, "HSE06-D3(BJ)": 3.54, "rev-vdW-DF2": 2.99, "ωB97M-V": 3.73}, {"member": "hfac", "note": "[Zr with 3 hfac] → [vacancy] + ZrF(hfac)₃. By a learned potential, the surface with 3 hfac on its Zr atom and 3 F fewer is metastable by about 0.6 eV. Its own record lists a doubt.", "r²SCAN+rVV10": 2.86, "HSE06-D3(BJ)": 1.89, "rev-vdW-DF2": 1.61, "ωB97M-V": 2.86}]}, {"quantity": "the energy of the whole removal from this site, in eV", "methods_and_checks": ["A model of a step in thermal atomic layer etching. Materials and reagents are varied systematically, so this pair needn't be a known or workable etch. Each value is the energy of its equation's right side less the left, so a large positive one is a very unfavourable step. What isn't in square brackets is a gas. Each gas is the one written molecule, though some would condense or form dimers, as those of Al and Ga do strongly. Plane-wave PAW DFT, with no zero-point terms. Learned potentials proposed the structures, r²SCAN+rVV10 converged them, and any other method is a single point on those. RPBE has no dispersion term, so can put a state that dispersion binds, as it does a large adsorbed molecule, far too high. This sort missed our check against the temperatures at which chlorosilanes and TiCl₄ begin to etch fluoride powders, which tests only an order. Over 17 cases, the energy of an atom's whole removal from one flat face in r²SCAN+rVV10 put 28 of 38 like pairs (74%) in the measured order, where the mark was 75% and chance gives 50%. Those cases rest on seven slabs, and no other ligand or sort of surface was tested. With two or more ligands on the atom, one search alone can miss a far lower form. "], "members": [{"member": "Br", "note": "[surface] + 3 HBr → [vacancy] + ZrFBr₃ + 3 HF. Its own record lists a doubt.", "r²SCAN+rVV10": 3.5, "HSE06-D3(BJ)": 3.07, "rev-vdW-DF2": 3.05, "ωB97M-V": 3.62}, {"member": "CH₃", "note": "[surface] + 3 CH₄ → [vacancy] + ZrF(CH₃)₃ + 3 HF. Its own record lists a doubt.", "r²SCAN+rVV10": 10.41, "HSE06-D3(BJ)": 9.8, "rev-vdW-DF2": 9.68, "RPBE": 8.59, "ωB97M-V": 10.26}, {"member": "Cl", "note": "[surface] + 3 HCl → [vacancy] + ZrFCl₃ + 3 HF. Its own record lists a doubt.", "r²SCAN+rVV10": 3.56, "HSE06-D3(BJ)": 3.16, "rev-vdW-DF2": 3.07, "ωB97M-V": 3.63}, {"member": "C₂H₅", "note": "[surface] + 3 C₂H₆ → [vacancy] + ZrF(C₂H₅)₃ + 3 HF. Its own record lists a doubt.", "r²SCAN+rVV10": 10.57, "HSE06-D3(BJ)": 10.01, "rev-vdW-DF2": 9.85, "RPBE": 9.01, "ωB97M-V": 10.49}, {"member": "H", "note": "[surface] + 3 H₂ → [vacancy] + ZrH₃F + 3 HF. Its own record lists a doubt.", "r²SCAN+rVV10": 10.08, "HSE06-D3(BJ)": 9.28, "rev-vdW-DF2": 9.39, "RPBE": 8.02, "ωB97M-V": 9.69}, {"member": "I", "note": "[surface] + 3 HI → [vacancy] + ZrFI₃ + 3 HF. Its own record lists a doubt.", "r²SCAN+rVV10": 3.86, "HSE06-D3(BJ)": 3.35, "rev-vdW-DF2": 3.43, "ωB97M-V": 4.03}, {"member": "NMe₂", "note": "[surface] + 3 HNMe₂ → [vacancy] + ZrF(NMe₂)₃ + 3 HF. Its own record lists a doubt.", "r²SCAN+rVV10": 6.52, "HSE06-D3(BJ)": 6.09, "rev-vdW-DF2": 5.79, "ωB97M-V": 6.55}, {"member": "OCH₃", "note": "[surface] + 3 CH₃OH → [vacancy] + ZrF(OCH₃)₃ + 3 HF. Its own record lists a doubt.", "r²SCAN+rVV10": 4.33, "HSE06-D3(BJ)": 3.94, "rev-vdW-DF2": 3.65, "ωB97M-V": 4.26}, {"member": "acac", "note": "[surface] + 3 Hacac → [vacancy] + ZrF(acac)₃ + 3 HF. Its own record lists a doubt.", "r²SCAN+rVV10": 2.77, "HSE06-D3(BJ)": 2.59, "rev-vdW-DF2": 2.49, "ωB97M-V": 2.56}, {"member": "hfac", "note": "[surface] + 3 Hhfac → [vacancy] + ZrF(hfac)₃ + 3 HF. Its own record lists a doubt.", "r²SCAN+rVV10": 2.46, "HSE06-D3(BJ)": 2.36, "rev-vdW-DF2": 2.2, "ωB97M-V": 2.34}]}]}